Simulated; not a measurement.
{"formula": "Na2BaMg(PO4)2", "space_group": "P-3", "property": "effective masses", "method": {"name": "r²SCAN without spin–orbit coupling or phonons, as the bare bands' conductivity masses, averaged over each edge's carriers at 300 K", "program": "The DFT code and BoltzTraP2 26.3.1", "known_error": "We have no test on bands as narrow as its holes', whose masses depend strongly on the functional, and whose real carriers often hop as small polarons, while in our tests the electrons' masses of 12 semiconductors were 8% off HSE06's."}, "notes": ["A carrier's mass is the harmonic mean over directions.", "The distance to the next band is the least at one k-point, among the states within 0.1 eV of the edge.", "Coordinates of k are in the reciprocal axes of the conventional cell.", "The remaining notes are on the crystal's structure and ground state.", "The gap in r²SCAN is typically 20 to 30% too narrow, by our tests."], "values": {"electron_mass_mₑ": 0.47, "electron_masses_by_direction_mₑ": {"in the ab plane": 0.48, "along c": 0.47}, "electron_density_of_states_mass_mₑ": 0.47, "effective_density_of_conduction_states_at_300_K_per_cm3": 8e+18, "conduction_bottom_at": "Γ", "distance_to_the_next_conduction_band_eV": 1.47, "hole_mass_mₑ": 4.3, "hole_masses_by_direction_mₑ": {"in the ab plane": 6.9, "along c": 2.5}, "hole_density_of_states_mass_mₑ": 8.5, "effective_density_of_valence_states_at_300_K_per_cm3": 6.2e+20, "valence_top_at": "near k = (0.66, −0.33, 0.04)", "distance_to_the_next_valence_band_eV": 0.0}, "structure": {"cell": {"a": 5.299, "c": 6.966}, "sites": [["Na", "2d", "1/3", "2/3", 0.3203], ["Ba", "1a", 0, 0, 0], ["Mg", "1b", 0, 0, 0.5], ["P", "2d", "1/3", "2/3", 0.7563], ["O", "2d", "1/3", "2/3", 0.9754], ["O", "6g", 0.1282, 0.3565, 0.678]], "relaxed_in": "r²SCAN", "starting_structure": "a measured one from the Crystallography Open Database"}, "ground_state": {"method": "r²SCAN", "program": "dft", "energy_above_hull_meV_per_atom": 0, "magnetic_order": "none"}, "run_times": {"this_property": ["r²SCAN single point with band energies, 3 runs (14 atoms, 72 k-points): from 7 s (bands at 1 k-point) to 16 s (bands at 60 k-points) on 4 vCPUs (AMD EPYC), summing to 37 s.", "r²SCAN single point with band energies, 3 runs (14 atoms, 72 k-points): from 7 s (bands at 320 k-points) to 14 s (bands at 287 k-points) on 16 vCPUs (AMD EPYC), summing to 31 s.", "BoltzTraP2, band interpolation and Boltzmann transport (14 atoms, 7 bands, 375 irreducible k-points): 7 s on 4 vCPUs (Intel Xeon).", "Together these used 11 vCPU-minutes."]}}